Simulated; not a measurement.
{"formula": "CoNiSi", "space_group": "Pnma", "property": "relaxed structure and formation energy", "method": {"name": "r²SCAN", "program": "dft", "known_error": "On magnetic metals in our tests, it missed measured formation enthalpies by 0.08 eV per atom and volumes by 2% on average. Its competing phases and elements may have used any of our builds. Put on one zero, their energies agreed within 0.13 meV per atom in nine of ten, but about one magnetic run in fifty ended in another state."}, "notes": ["A learned potential took the relaxation's first steps, and DFT finished it. No distortion of lower symmetry was looked for, except any that an order of spins or orbitals brings, so the crystal may be unstable against one.", "The hull is built from a list of measured and predicted phases of these elements, in the same method. Most of those were relaxed by a learned potential and then loosely by DFT, which in a few left the potential's cell as it was.", "In our tests the cohesive energies of 22 transition metals missed by 0.4 eV per atom on average, and a compound carries its elements' errors in proportion.", "The states at the Fermi level are averaged over about 0.1 eV.", "A crystal with this formula and space group has been made, but this one began from another, predicted structure, and needn't have the same arrangement of atoms.", "The formation energy is relative to ferromagnetic fcc Co (lower in r²SCAN than its usual form), ferromagnetic fcc Ni and diamond Si.", "r²SCAN puts the magnetic metals Cr, Fe and Co too low in energy beside many of their compounds, so one that has been made can seem unstable, most of all where that element is among its competing phases. In our tests, the formation energies of CoSb, Co₂P, Zr₂Co, HfCo₂, FeGe, FeSi and Cr₃Si lay about 0.1 to 0.2 eV per atom above measured ones, but those of Pt's alloys with Cr or Fe (CrPt₃, FePt, FePt₃ and Fe₃Pt) lay about as far below.", "r²SCAN can give a metal moments that are too large, or that the real one lacks, and can choose the wrong order."], "values": {"formation_energy_eV_per_atom": -0.408, "energy_above_hull_meV_per_atom": 16, "cohesive_energy_eV_per_atom": 5.09, "band_gap_eV": 0.0, "states_at_fermi_level_per_eV_per_atom": 0.43, "unenhanced_sommerfeld_coefficient_mJ_per_K2_per_mol_of_atoms": 1.02, "density_g_per_cm3": 7.68, "volume_Å3_per_atom": 10.5, "magnetic_order": "ferromagnetic", "kind_of_order_is_decided_in_this_method": true, "net_moment_μB_per_formula_unit": 0.63, "dimensions_of_bonding": 3, "is_polar": false, "nearest_neighbours_Å": {"Co–Si": 2.28, "Ni–Si": 2.33}, "neighbours": {"Co": "5 Si (3 at 2.28, 1 at 2.30 and 1 at 2.62 Å), 6 Ni (3 at 2.54, 2 at 2.62 and 1 at 2.64 Å) and 2 Co at 2.67 Å", "Ni": "5 Si (2 at 2.33, 1 at 2.40 and 2 at 2.55 Å), 2 Ni at 2.49 Å and 6 Co (3 at 2.54, 2 at 2.62 and 1 at 2.64 Å)", "Si": "5 Co (3 at 2.28, 1 at 2.30 and 1 at 2.62 Å) and 5 Ni (2 at 2.33, 1 at 2.40 and 2 at 2.55 Å)"}, "shortest_distances_of_other_pairs_Å": {"Si–Si": 3.14}, "lowest_mixture_of_other_formulas": [{"formula": "Ni2Si", "space_group": "Pnma", "share_of_atoms": 0.5, "formation_energy_eV_per_atom": -0.529, "structure_is_from": "the Materials Project"}, {"formula": "Co3Si", "space_group": "Fm-3m", "share_of_atoms": 0.333, "formation_energy_eV_per_atom": -0.24, "structure_is_by_analogy": true}, {"formula": "CoSi", "space_group": "P2_13", "share_of_atoms": 0.167, "formation_energy_eV_per_atom": -0.479, "structure_is_from": "the Materials Project"}], "energy_above_that_mixture_meV_per_atom": 16}, "structure": {"cell": {"a": 4.869, "b": 3.697, "c": 7}, "sites": [["Co", "4c", 0.1749, 0.25, 0.0649], ["Ni", "4c", 0.0384, 0.25, 0.7142], ["Si", "4c", 0.2097, 0.25, 0.3928]], "relaxed_in": "r²SCAN", "before_relaxation": {"source": "a calculated one from the Alexandria database", "space_group": "Pnma", "cell": {"a": 4.94, "b": 3.726, "c": 7.059}, "sites": [["Co", "4c", 0.1733, 0.25, 0.0653], ["Ni", "4c", 0.0385, 0.25, 0.7122], ["Si", "4c", 0.2131, 0.25, 0.3922]]}}, "notes_on_the_results": {"notes": ["Another structure of this formula, one from the Materials Project in space group Pnma too but with its atoms arranged differently, lies 10 meV per atom below the crystal. That structure has a formation energy of −0.418 eV per atom and 10.6 Å³ per atom, and is listed with 12 atoms in its primitive cell. On its own mesh of k-points, that structure's gap is zero in r²SCAN.", "The relaxed crystal is itself among the listed phases, one from Alexandria."]}, "run_times": {"relaxation_and_ground_state": ["The learned potential PET-OMat, first guess at the structure, which DFT may not use (12 atoms): 7 s on 4 vCPUs (Intel Xeon).", "r²SCAN single point, 3 runs (12 atoms): from 7 s (72 k-points, spin-polarised) to 13 s (336 k-points, spin-polarised, light settings) on 4 vCPUs (AMD EPYC), summing to 27 s.", "r²SCAN single point, 16 runs (spin-polarised): from 5 s (12 atoms, 384 k-points, light settings) to 85 s (24 atoms, 189 k-points, light settings) on 16 vCPUs, summing to 9.0 min.", "r²SCAN relaxation, 3 runs (spin-polarised): from 9 s (12 atoms, 288 k-points, 6 steps) to 2.2 min (24 atoms, 384 k-points, 4 steps) on 16 vCPUs (AMD EPYC), summing to 2.9 min.", "r²SCAN single point, 2 runs (12 atoms, 336 k-points, spin-polarised, light settings): 97 s to 4.6 min each on 4 vCPUs (AMD EPYC).", "r²SCAN single point with band energies (12 atoms, 768 k-points, bands at 310 k-points, spin-polarised): 39 s on 16 vCPUs (Intel Xeon).", "Together these used 3.8 vCPU-hours."]}}